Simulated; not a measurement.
{"formula": "Rb3CeBi2Se6", "space_group": "C2/m", "property": "relaxed structure and formation energy", "method": {"name": "r²SCAN+rVV10", "program": "dft", "known_error": "On compounds with a large volume per atom in our tests, it missed measured formation enthalpies by 0.06 eV per atom and volumes by 1.7% on average. Its competing phases and elements may have used any of our builds. Put on one zero, their energies agreed within 0.13 meV per atom in nine of ten, but about one magnetic run in fifty ended in another state."}, "notes": ["A learned potential took the relaxation's first steps, and DFT finished it. No distortion of lower symmetry was looked for, except any that an order of spins or orbitals brings, so the crystal may be unstable against one.", "The values with spin–orbit coupling rest on a further run, with no atom moved and the spins started along c. All the others leave it out. In our tests on four compounds of Pb, formation energies lay 0.12 eV per atom below measured enthalpies on average without the coupling, and 0.03 below with it.", "The hull is built from a list of measured and predicted phases of these elements, in the same method. Most of those were relaxed by a learned potential and then loosely by DFT, which in a few left the potential's cell as it was.", "Without spin–orbit coupling, which lowers free atoms of Tl, Pb, Bi and Po, the cohesive energy is too high.", "A label such as Rb1 counts that element's sites, in the structure's order.", "The formation energy is relative to bcc Rb, fcc Ce, rhombohedral Bi and trigonal Se.", "Our list of phases has no other structure of this formula, so none was compared.", "r²SCAN leaves the 4f electron of trivalent Ce at the Fermi level, which can make an insulator a metal. A partly filled 4f shell has several states in r²SCAN, and a calculation can end in one that is up to 0.1 eV per atom above the lowest.", "Its two gaps alone don't show whether spin–orbit coupling has inverted the bands.", "With spin–orbit coupling a gap in r²SCAN+rVV10 is usually too narrow, unless the bands are inverted, so it needn't be nearer the real one than the gap without.", "r²SCAN+rVV10 can choose the wrong magnetic order, or give one to a crystal that really has none.", "The moment on Ce is the spin alone, without the orbital moment, which opposes the spin and is usually larger."], "caution": "Some of these results are doubtful; see the notes after them.", "values": {"formation_energy_eV_per_atom": -1.285, "energy_above_hull_meV_per_atom": 0, "cohesive_energy_eV_per_atom": 3.63, "band_gap_eV": 0.95, "gap_is_direct": true, "least_direct_gap_eV": 0.95, "density_g_per_cm3": 5.56, "volume_Å3_per_atom": 32.06, "magnetic_order": "ferromagnetic", "kind_of_order_is_decided_in_this_method": false, "net_moment_μB_per_formula_unit": 1.0, "formation_energy_with_spin_orbit_eV_per_atom": -1.232, "band_gap_with_spin_orbit_eV": 0.37, "dimensions_of_bonding": 3, "is_polar": false, "nearest_neighbours_Å": {"Bi–Se": 2.97, "Ce–Se": 3.0, "Rb–Se": 3.4}, "neighbours": {"Rb1": "6 Se (2 at 3.40 and 4 at 3.43 Å) [RbSe₆ octahedron, angles 78 to 102°]", "Rb2": "6 Se (2 at 3.40 and 4 at 3.43 Å) [RbSe₆ octahedron, angles 78 to 102°]", "Ce": "6 Se at 3.00 Å [CeSe₆ octahedron, angles 86 to 94°]", "Bi": "6 Se at 2.97 Å [BiSe₆ octahedron, angles 86 to 93°]", "Se1": "2 Bi at 2.97 Å, 1 Ce at 3.00 Å and 3 Rb (1 at 3.40 and 2 at 3.43 Å)", "Se2": "2 Bi at 2.97 Å, 1 Ce at 3.00 Å and 3 Rb (1 at 3.40 and 2 at 3.43 Å)"}, "lowest_mixture_of_other_formulas": [{"formula": "RbBiSe2", "space_group": "R-3m", "share_of_atoms": 0.667, "formation_energy_eV_per_atom": -0.917, "structure_is_by_analogy": true}, {"formula": "RbCeSe2", "space_group": "R-3m", "share_of_atoms": 0.333, "formation_energy_eV_per_atom": -2.017, "structure_is_from": "the Materials Project"}], "energy_above_that_mixture_meV_per_atom": -1}, "structure": {"cell": {"a": 7.492, "b": 12.98, "c": 8.296, "beta": 107.52}, "sites": [["Rb", "2a", 0, 0, 0], ["Rb", "4g", 0, 0.3333, 0], ["Ce", "2d", 0, 0.5, 0.5], ["Bi", "4h", 0, 0.1667, 0.5], ["Se", "4i", 0.2317, 0, 0.7045], ["Se", "8j", 0.2364, 0.3318, 0.7045]], "relaxed_in": "r²SCAN+rVV10", "before_relaxation": {"source": "a calculated one from the Alexandria database", "space_group": "C2/m", "cell": {"a": 7.595, "b": 13.154, "c": 8.399, "beta": 107.53}, "sites": [["Rb", "2a", 0, 0, 0], ["Rb", "4g", 0, 0.3318, 0], ["Ce", "2d", 0, 0.5, 0.5], ["Bi", "4h", 0, 0.1665, 0.5], ["Se", "4i", 0.233, 0, 0.7016], ["Se", "8j", 0.234, 0.3329, 0.7011]]}}, "notes_on_the_results": {"notes": ["Through its 6 Se, Ce shares edges with 6 Bi. Through its 6 Se, Bi shares edges with 3 Ce and 3 Bi. That count leaves out Rb.", "The magnetic order is undecided, since the lowest states are too close to rank with confidence. The spins lie 7.5 Å or more apart and hardly couple, so they would be paramagnetic at all but the lowest temperatures.", "The band gap is direct, at the zone-boundary point k = (0, 0, 0.5). Both edges of the gap belong to the majority spin. The valence bands are as high at the zone-boundary point k = (0, 1, 0), to within 0.01 eV. Here k is in the reciprocal axes of the conventional cell.", "Beside the open 4f shell of trivalent Ce, the gap in r²SCAN+rVV10 usually opens at the 4f levels, and one of this size was typically a third of HSE06's in our tests."]}, "run_times": {"relaxation_and_ground_state": ["The learned potential PET-MAD, first guess at the structure, which DFT may not use (12 atoms): 13 s on 4 vCPUs (Intel Xeon).", "r²SCAN+rVV10 single point, 2 runs (12 atoms): 90 s (48 k-points, light settings) and 3.7 min (3×3×3 k-mesh, spin-polarised) on 4 vCPUs (Intel Xeon).", "r²SCAN+rVV10 single point, 9 runs (spin-polarised): from 28 s (12 atoms, 48 k-points, light settings) to 26 min (24 atoms, 50 k-points) on 16 vCPUs, summing to 53 min.", "r²SCAN+rVV10 relaxation (12 atoms, 48 k-points, spin-polarised, 5 steps): 2.8 min on 16 vCPUs (Intel Xeon).", "r²SCAN+rVV10 single point, 2 runs (24 atoms, spin-polarised, light settings): 21 s (24 k-points) and 49 s (32 k-points) on 16 vCPUs (Intel Xeon).", "r²SCAN+rVV10 single point with band energies, 6 runs (12 atoms, spin-polarised): from 2.9 min to 11 min (both of those: 100 k-points, bands at 120 k-points) on 16 vCPUs, summing to 37 min.", "r²SCAN+rVV10+SOC single point with band energies, 2 runs (12 atoms, 40 k-points): 12 min (bands at 11 k-points) and 17 min (with a search for the band edges over many further k-points) on 16 vCPUs (Intel Xeon).", "Together these used 33 vCPU-hours."]}}